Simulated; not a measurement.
{"formula": "CaAu2BiSb", "space_group": "P2_1/m", "property": "band gap", "method": {"name": "HSE06, without phonons or spin–orbit coupling, but for the values that name the coupling", "program": "dft", "known_error": "In our tests HSE06 closed several narrow gaps, of up to 0.3 eV, and an optical one of 0.75 eV. A zero can also be false where the real crystal has a lower symmetry."}, "caution": "The crystal's structure or ground state is in some doubt; see the notes after the results.", "values": {"band_gap_eV": 0.0, "band_gap_with_spin_orbit_eV": 0.0}, "structure": {"cell": {"a": 4.807, "b": 4.627, "c": 11.576, "beta": 89.08}, "sites": [["Ca", "2e", 0.2522, 0.25, 0.2806], ["Au", "2e", 0.0497, 0.25, 0.8333], ["Au", "2e", 0.8373, 0.25, 0.475], ["Bi", "2e", 0.7111, 0.25, 1.0271], ["Sb", "2e", 0.3188, 0.25, 0.632]], "relaxed_in": "r²SCAN+rVV10", "starting_structure": "a calculated one from the Open Quantum Materials Database"}, "ground_state": {"method": "r²SCAN+rVV10", "program": "dft", "energy_above_hull_meV_per_atom": 73, "band_gap_eV": 0.0, "band_gap_with_spin_orbit_eV": 0.0, "magnetic_order": "none"}, "notes_on_the_results": {"notes": ["When HSE06 is made self-consistent with spin–orbit coupling, there is still no gap.", "The remaining notes are on the crystal's structure and ground state.", "The crystal's relaxation moved far from the starting structure."]}, "run_times": {"this_property": ["HSE06 single point with band energies (10 atoms, 64 k-points, bands at 5 k-points): 70 s on 16 vCPUs (Intel Xeon).", "r²SCAN+SOC single point with band energies (10 atoms, 100 k-points, with a search for the band edges over many further k-points): 75 s on 16 vCPUs (Intel Xeon).", "HSE06+SOC single point with band energies (10 atoms, 64 k-points, bands at 3 k-points): 7.0 min on 32 vCPUs (Intel Xeon).", "r²SCAN single point (10 atoms, 40 k-points): 19 s on 4 vCPUs (Intel Xeon).", "r²SCAN single point (10 atoms, 360 k-points): 11 s on 16 vCPUs (Intel Xeon).", "r²SCAN single point with band energies (10 atoms, 192 k-points, bands at 254 k-points): 35 s on 16 vCPUs (Intel Xeon).", "Together these used 4.6 vCPU-hours."]}}